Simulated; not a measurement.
{"formula": "C12H16CdK2N12O16", "space_group": "C2/m", "property": "refractive index and optical absorption", "method": {"name": "r²SCAN+rVV10 by independent particles, moved to HSE06's gap, without excitons, local fields, phonons or spin–orbit coupling", "program": "dft", "known_error": "In our tests on 54 crystals with direct gaps over 1.2 eV, it missed the refractive index measured below the gap by 3% on average, while Abbe numbers were about a quarter too high, and absorption near the edge was often only half the measured."}, "notes": ["Local fields, which are strong in a molecule or a molecular ion, would lower the index most along its bonds, and can halve the birefringence, though they hardly changed a carbonate's.", "The onsets share the error of HSE06's gap. In our tests on 19 crystals other than halides to which it gave over 6 eV, HSE06 missed the measured gap, mostly an edge of absorption, by 0.65 eV on average, and was usually too narrow.", "Coordinates of k are in the reciprocal axes of the conventional cell.", "The remaining notes are on the crystal's structure and ground state.", "The gap in r²SCAN+rVV10 is typically 20 to 30% too narrow, by our tests."], "values": {"refractive_index_at_long_wavelengths": 1.67, "electronic_permittivity": 2.81, "refractive_index_at_589_nm": 1.7, "refractive_index_at_589_nm_by_polarisation": {"at 25° from c": 1.47, "along b": 1.79, "at 33° from a": 1.82}, "birefringence_at_long_wavelengths": 0.329, "birefringence_at_589_nm": 0.352, "abbe_number": 43, "onset_of_direct_absorption_at_1_per_μm_eV": 6.39, "onset_above_band_gap_eV": 0.14, "onset_of_direct_absorption_at_10_per_μm_eV": 6.48, "direct_absorption_at_589_nm_per_μm": 0, "efficiency_of_an_ideal_solar_cell_0.5_μm_thick_by_direct_absorption_percent": 0.0}, "structure": {"cell": {"a": 10.458, "b": 16.111, "c": 6.831, "beta": 97.85}, "sites": [["K", "4i", 0.3574, 0, 0.2171], ["Cd", "2a", 0, 0, 0], ["C", "4g", 0, 0.3164, 0], ["C", "4h", 0, 0.3176, 0.5], ["C", "8j", 0.1021, 0.1855, 0.5927], ["C", "8j", 0.1044, 0.1842, 0.0889], ["O", "4g", 0, 0.3923, 0], ["O", "4h", 0, 0.3935, 0.5], ["O", "4i", 0.1044, 0, 0.3308], ["O", "4i", 0.1928, 0, 0.8614], ["O", "8j", 0.1988, 0.1496, 0.6805], ["O", "8j", 0.2021, 0.1483, 0.1713], ["N", "4g", 0, 0.1425, 0], ["N", "4h", 0, 0.1432, 0.5], ["N", "8j", 0.1007, 0.2711, 0.591], ["N", "8j", 0.1013, 0.27, 0.0887], ["H", "8j", 0.071, 0.0487, 0.3935], ["H", "8j", 0.178, 0.302, 0.6699], ["H", "8j", 0.1789, 0.3014, 0.1649], ["H", "8j", 0.1981, 0.0493, 0.7785]], "relaxed_in": "r²SCAN+rVV10", "starting_structure": "a measured one from the Crystallography Open Database"}, "ground_state": {"method": "r²SCAN+rVV10", "program": "dft", "energy_above_hull_meV_per_atom": 0, "magnetic_order": "none"}, "notes_on_the_results": {"notes": ["Every transition is moved up by 1.18 eV, which makes the least direct gap 6.26 eV, as in HSE06. That is also its band gap, to within 0.02 eV.", "The transition across r²SCAN+rVV10's least direct gap, at a point near k = (0, 0.67, 0), is weak: its Kane energy 2|p|²/m is 0.04 eV, as a mean over polarisations. The first transition at that point whose mean Kane energy is 1 eV or more lies 0.47 eV higher.", "Some polarisation reaches 1 per μm at 6.35 eV, and at 6.55 eV all of them do, a spread of 0.20 eV. The first polarisation lies at 43° from a and the last along b, 90° apart.", "Up to 13 eV, the mean ε₂, smoothed by 0.1 eV, has peaks of 5.7 at 7.1 eV, 5.8 at 7.7 eV and 0.95 at 9.9 eV."]}, "run_times": {"this_property": ["HSE06 single point with band energies (59 atoms, 12 k-points, bands at 5 k-points): 43 s on 16 vCPUs (AMD EPYC).", "r²SCAN+rVV10 single point with independent-particle optics (59 atoms, 36 k-points, 269 bands, k·p interpolation between the k-points): 60 s on 16 vCPUs (AMD EPYC).", "r²SCAN+rVV10 single point with independent-particle optics (59 atoms, 36 k-points, 1 k-point for the optics, 95 empty bands): 48 s on 16 vCPUs (AMD EPYC).", "Together these used 40 vCPU-minutes."]}}